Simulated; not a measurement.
{"fragment": "AlHCp", "formula": "AlC5H6", "abbreviations": {"Cp": "cyclopentadienyl, C5H5"}, "face": "γ-TiAl(110)", "about": "Part of a network of reactions for the thermal atomic layer deposition of TiAl on itself. The slab was cut from the crystal at rev-vdW-DF2's lattice (a = 2.808, c = 4.064 Å), and is 8.4 Å thick, with its lowest 57% of atoms held and Al outermost. Its indices are those of the usual four-atom cell, whose a is √2 times that one. In rev-vdW-DF2 it had the lowest surface energy, by only 1 to 3%, of 8 endings of 5 low-index faces that aren't polar, each in its smallest cell, at chemical potentials midway between those of the film's equilibria with its two neighbouring solids. In rev-vdW-DF2's tests of this slab with Cl, CO and an adatom, a finer k-mesh than the energies' moved an energy of adsorption by up to 0.02 eV (1.3%), a wider cell (where the site was the same) by 0.02 eV (1.4%), and more held layers by 0.09 eV (6.0%), where the percentages are of those energies' mean size. The film is taken to be this form of the crystal, though it may grow in another, or be amorphous. The clean slab has no moment in rev-vdW-DF2, but r²SCAN+rVV10 has a magnetic state that is 5 meV an atom lower, which isn't used.", "method": "Plane-wave PAW DFT. rev-vdW-DF2 made the structures and vibrations, from starts that learned potentials proposed, and r²SCAN+rVV10, optB88-vdW and RPBE are single points on those structures. optB88-vdW is close kin to rev-vdW-DF2, so their agreement shows little, and RPBE has no dispersion, so it binds large fragments too weakly. A star marks what is adsorbed. Each fragment is alone in its cell on a clean face, where a film that grows is crowded and rough. Energies are electronic, with no zero-point energy unless they say so. The slab is Al48Ti36, with its lowest 48 atoms held, in a cell of 1.37 nm² by 27.5 Å, with a dipole correction. Its k-mesh is 2×2 shifted for structures and 3×3 for energies, which are extrapolated from a Gaussian smearing of 0.2 eV. Each energy had a search for lower electronic states. rev-vdW-DF2's also tested for a magnet, and the other methods have spin only where it found one. Free molecules and solids were relaxed in rev-vdW-DF2 too, in cells and meshes of their own, and each method has one cutoff for them and the slab. Atoms count as bonded within 1.22 times the sum of their covalent radii plus 0.1 Å, and hollows of different stacking aren't told apart. Wavenumbers are with the slab held still, so by the reduced mass the stretch of a bond to one of its atoms is too low, by up to about half where that atom is much the lighter.", "search": "The learned potential PET-MAD relaxed 112 starts, which were made by docking it at random sites. It then tried 96 changes to the lowest. Another learned potential relaxed 144 more starts. DFT relaxed 3 of the proposed structures.", "known_errors": ["Against 9 binding energies of H, O and small molecules on Ru, Rh and Ir, derived from measurements, the mean absolute error was 0.33 eV (29% of the mean size) in rev-vdW-DF2, 0.49 (43%) in r²SCAN+rVV10, 0.33 (29%) in optB88-vdW and 0.29 (25%) in RPBE. In rev-vdW-DF2, all of them were too strong. RPBE's error is mostly that of NH₃ and two alkanes, which it binds too weakly or not at all. In rev-vdW-DF2, 7 differences between them of over 0.2 eV (0.61 on average) were 25% off, and 100% had the right sign. So rev-vdW-DF2 missed our pass mark (0.2 eV and 25%, with differences under 50% off and 85% right in sign). Trends between faces are barely tested. No measured case had a halogen, a precursor or a large ligand, or was on Mo or a compound.", "In all 26 whole reactions that were checked against tabulated enthalpies (of metal halides, carbonyls and RuO₄), all four methods put the way from the gaseous precursor to the film too far uphill, by a mean 1.6 to 1.9 eV a molecule (47% to 57% of the mean size). Their spread doesn't show this error, and how it's shared among the steps is unknown.", "A random 75 early fragments were searched again, about three times as hard and from another seed. In rev-vdW-DF2 that found a state over 0.1 eV lower (3% of a mean formation energy) in 6 of them, by at most 0.8 eV. The larger ones among them had had about 50 to 65 starts on PET-MAD, where later ones have 112."], "first_starts_that_became_something_else_on_PET-MAD": {"Al(Cp)* + H*": 38, "AlH(cyclo[CCHCHCHCH])* + H*": 5, "AlH* + (Cp)*": 1, "Al(cyclo[CCHCHCHCH])* + 2 H*": 1}, "formation_energy_eV": {"reaction": "Al(solid) + 5 CH4(g) → AlH(Cp)* + 7 H2(g)", "rev-vdW-DF2": 4.58, "r²SCAN+rVV10": 5.22, "optB88-vdW": 4.47, "RPBE": 5.92, "range": "1.45 eV, 29% of their mean size (0.75 eV without RPBE)", "signs": "agree"}, "in_rev-vdW-DF2": {"bonded": "Al to 4 Al and 1 Ti; H to 1 Al", "bonds_to_the_slab_Å": {"Al1–Ti(s)": [2.57], "Al1–Al(s)": [2.58, 2.8, 2.87, 3.09], "H12–Al(s)": [1.77]}, "own_bonds_Å": {"Al1–C2": 2.5, "C2–C4": 1.4, "C4–C6": 1.43, "C6–C8": 1.4, "Al1–C10": 2.1, "C2–C10": 1.46, "C8–C10": 1.44, "Al1–H12": 1.79}, "bader_charge_e": -0.8, "bader_charges_e": {"Al1": 0.79, "C2": -0.15, "C4": -0.1, "C6": -0.14, "C8": -0.09, "C10": -0.47}, "work_function_eV": {"clean": 4.29, "with_it": 4.01}, "d_band_centre_of_the_bonded_atoms_when_clean_eV": 1.13, "largest_move_of_a_slab_atom_Å": 0.22, "wavenumbers_cm-1": "43 52 73 117 136 172 198 247 406 522 583 608 730 750 760 819 820 849 875 974 990 1046 1055 1083 1106 1237 1248 1315 1362 1400 1447 3085 3111 3119 3129 3135", "poses_and_their_eV_above_it_on_the_structures_mesh": [["Al to 4 Al and 1 Ti; H to 1 Al", 0.0], ["Al to 3 Al and 1 Ti; H to 1 Al", 0.34]], "structure_Å": "Al1 0.00 0.00 1.24; C2 1.50 0.69 3.12; H3 1.19 1.71 3.32; C4 2.80 0.26 2.80; H5 3.67 0.90 2.69; C6 2.79 -1.16 2.71; H7 3.67 -1.79 2.52; C8 1.50 -1.62 2.96; H9 1.17 -2.66 2.97; C10 0.64 -0.49 3.19; H11 -0.30 -0.52 3.73; H12 -1.40 0.97 1.78; Ti(s) 0.23 -0.34 -1.30; Al(s) -2.05 1.10 0.13; Al(s) 2.29 1.07 0.04; Al(s) 2.24 -1.75 0.05; Al(s) -1.91 -1.72 -0.03"}, "run_times": ["a search for a fragment's poses with the learned potential PET-MAD (96 atoms): 1,434 s on 16 vCPUs (Intel Xeon).", "relaxations with a learned potential, and not DFT (96 atoms): 35 s on one shared H100.", "rev-vdW-DF2 relaxation of a slab, 4 runs (84 to 96 atoms): 24 to 383 s each on 16 vCPUs (AMD EPYC, Intel Xeon).", "rev-vdW-DF2 single point on a slab, with a search for lower electronic states, 3 runs (84 to 96 atoms): 22 to 698 s each on 16 vCPUs (AMD EPYC, Intel Xeon).", "r²SCAN+rVV10 single point on a slab, with a search for lower electronic states, 2 runs (84 to 96 atoms): 122 to 532 s each on 16 vCPUs (AMD EPYC, Intel Xeon).", "optB88-vdW single point on a slab, with a search for lower electronic states, 2 runs (84 to 96 atoms): 37 to 92 s each on 16 vCPUs (AMD EPYC, Intel Xeon).", "RPBE single point on a slab, with a search for lower electronic states, 2 runs (84 to 96 atoms): 27 to 49 s each on 16 vCPUs (AMD EPYC).", "rev-vdW-DF2 force constants of an adsorbate by finite differences in the DFT code, 2 runs (96 atoms): 521 to 644 s each on 16 vCPUs (AMD EPYC)."]}